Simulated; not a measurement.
{"formula": "Y2Te3", "space_group": "C2/m", "property": "infrared spectrum", "method": {"name": "r²SCAN+rVV10, from the harmonic vibrations at Γ and the Born charges, with the response to a field in r²SCAN", "program": "dft", "known_error": "In our tests of r²SCAN on 200 measured infrared and Raman lines of 41 crystals, half of the frequencies were within 1.6% and nine in ten within 7%, soft ones worst, but no intensity was compared with a measurement."}, "notes": ["By symmetry, the optical modes are 6Ag + 6Bg, seen in Raman spectra alone; and 6Au + 9Bu, seen in infrared spectra alone.", "Only a few kinds of bond are examined in naming a mode's motion, so it may also stretch others.", "The lines are at their harmonic, transverse frequencies. Stability away from Γ wasn't calculated. Intensities are areas, averaged over directions and for a mole of the formula as it's written. A relative one has the largest as 100, and is null where symmetry forbids the line. Brackets give the direction of the field that is absorbed. Only the main shares of the kinetic energy are given.", "The values leave out spin–orbit coupling.", "The remaining notes are on the crystal's structure and ground state.", "Without spin–orbit coupling, a narrow gap in r²SCAN+rVV10 of a compound of Sb, Te, Hg or Tl can be too wide as well as too narrow.", "With spin–orbit coupling a gap in r²SCAN+rVV10 is usually too narrow, so it needn't be nearer the real one than the gap without."], "values": {"infrared_active_lines": 15, "strongest_line_cm-1": 133, "its_intensity_km_per_mol": 378, "total_intensity_km_per_mol": 1574, "highest_polar_longitudinal_frequency_cm-1": 204, "lines": [{"frequency_cm-1": 60, "symmetry": "Bu (⊥ b)", "relative_intensity": 2, "raman_active": false, "kinetic_energy": "Te 68%, Y 32%"}, {"frequency_cm-1": 64, "symmetry": "Bg", "relative_intensity": null, "raman_active": true, "kinetic_energy": "Te 69%, Y 31%"}, {"frequency_cm-1": 70, "symmetry": "Au (∥ b)", "relative_intensity": 2, "raman_active": false, "kinetic_energy": "Te 68%, Y 32%"}, {"frequency_cm-1": 75, "symmetry": "Bg", "relative_intensity": null, "raman_active": true, "kinetic_energy": "Te 83%, Y 17%"}, {"frequency_cm-1": 75, "symmetry": "Bu (⊥ b)", "relative_intensity": 4, "raman_active": false, "kinetic_energy": "Te 60%, Y 40%"}, {"frequency_cm-1": 83, "symmetry": "Ag", "relative_intensity": null, "raman_active": true, "kinetic_energy": "Te 84%, Y 16%"}, {"frequency_cm-1": 93, "symmetry": "Bg", "relative_intensity": null, "raman_active": true, "kinetic_energy": "Te 100%"}, {"frequency_cm-1": 96, "symmetry": "Au (∥ b)", "relative_intensity": 0, "raman_active": false, "kinetic_energy": "Te 94%"}, {"frequency_cm-1": 97, "symmetry": "Bu (⊥ b)", "relative_intensity": 15, "raman_active": false, "kinetic_energy": "Te 70%, Y 30%"}, {"frequency_cm-1": 99, "symmetry": "Ag", "relative_intensity": null, "raman_active": true, "kinetic_energy": "Te 97%"}, {"frequency_cm-1": 102, "symmetry": "Au (∥ b)", "relative_intensity": 2, "raman_active": false, "kinetic_energy": "Te 79%, Y 21%"}, {"frequency_cm-1": 108, "symmetry": "Ag", "relative_intensity": null, "raman_active": true, "kinetic_energy": "Te 99%"}, {"frequency_cm-1": 111, "symmetry": "Bg", "relative_intensity": null, "raman_active": true, "kinetic_energy": "Te 88%"}, {"frequency_cm-1": 119, "symmetry": "Bu (⊥ b)", "relative_intensity": 19, "raman_active": false, "kinetic_energy": "Y 85%", "motion": "stretches Y–Te"}, {"frequency_cm-1": 127, "symmetry": "Ag", "relative_intensity": null, "raman_active": true, "kinetic_energy": "Te 100%"}, {"frequency_cm-1": 130, "symmetry": "Au (∥ b)", "relative_intensity": 76, "raman_active": false, "kinetic_energy": "Y 77%, Te 23%", "motion": "stretches Y–Te"}, {"frequency_cm-1": 133, "symmetry": "Bu (⊥ b)", "relative_intensity": 100, "raman_active": false, "kinetic_energy": "Y 60%, Te 40%", "motion": "stretches Y–Te"}, {"frequency_cm-1": 139, "symmetry": "Ag", "relative_intensity": null, "raman_active": true, "kinetic_energy": "Te 88%"}, {"frequency_cm-1": 141, "symmetry": "Bu (⊥ b)", "relative_intensity": 62, "raman_active": false, "kinetic_energy": "Y 72%, Te 28%", "motion": "stretches Y–Te"}, {"frequency_cm-1": 142, "symmetry": "Bg", "relative_intensity": null, "raman_active": true, "kinetic_energy": "Y 58%, Te 42%", "motion": "stretches Y–Te"}, {"frequency_cm-1": 150, "symmetry": "Au (∥ b)", "relative_intensity": 53, "raman_active": false, "kinetic_energy": "Te 52%, Y 48%", "motion": "stretches Y–Te"}, {"frequency_cm-1": 152, "symmetry": "Bu (⊥ b)", "relative_intensity": 42, "raman_active": false, "kinetic_energy": "Te 51%, Y 49%", "motion": "stretches Y–Te"}, {"frequency_cm-1": 161, "symmetry": "Ag", "relative_intensity": null, "raman_active": true, "kinetic_energy": "Y 67%, Te 33%", "motion": "stretches Y–Te"}, {"frequency_cm-1": 167, "symmetry": "Bg", "relative_intensity": null, "raman_active": true, "kinetic_energy": "Y 81%, Te 19%", "motion": "stretches Y–Te"}, {"frequency_cm-1": 170, "symmetry": "Bu (⊥ b)", "relative_intensity": 21, "raman_active": false, "kinetic_energy": "Y 81%, Te 19%", "motion": "stretches Y–Te"}, {"frequency_cm-1": 173, "symmetry": "Au (∥ b)", "relative_intensity": 11, "raman_active": false, "kinetic_energy": "Y 84%, Te 16%", "motion": "stretches Y–Te"}, {"frequency_cm-1": 195, "symmetry": "Bu (⊥ b)", "relative_intensity": 7, "raman_active": false, "kinetic_energy": "Y 87%", "motion": "stretches Y–Te"}]}, "structure": {"cell": {"a": 7.514, "b": 13.009, "c": 7.502, "beta": 109.52}, "sites": [["Y", "2a", 0, 0, 0], ["Y", "2d", 0, 0.5, 0.5], ["Y", "4g", 0, 0.334, 0], ["Te", "4i", 0.2488, 0, 0.7458], ["Te", "8j", 0.2493, 0.3335, 0.7486]], "relaxed_in": "r²SCAN+rVV10", "starting_structure": "a calculated one from the Alexandria database"}, "ground_state": {"method": "r²SCAN+rVV10", "program": "dft", "energy_above_hull_meV_per_atom": 0, "magnetic_order": "none"}, "notes_on_the_results": {"notes": ["The Born charges, as means over directions and each element's atoms, are 3.86 for Y and −2.58 for Te. A line's dipole needn't follow from the mean Born charges, since their principal values run from 2.56 to 6.28 for Y and from −3.84 to −1.58 for Te."]}, "run_times": {"this_property": ["r²SCAN+rVV10 finite-difference Γ-point phonons with their ground state (10 atoms, 40 k-points): 76 s on 16 vCPUs (Intel Xeon).", "r²SCAN DFPT permittivity and Born charges with their ground state (10 atoms, 40 k-points, 192-point k-mesh for the density and further k-points of its own for the field's response): 89 s on 16 vCPUs (AMD EPYC).", "Together these used 44 vCPU-minutes."]}}